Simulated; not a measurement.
{"formula": "In2(SO4)3·5H2O", "space_group": "P-1", "property": "Bader charges", "method": {"name": "r²SCAN+rVV10, with Bader's analysis of the density", "program": "our DFT code", "known_error": "In our tests on over 100 crystals, our DFT code's and VASP's mean charges of an element differed by 0.01 e in the median, and by about 0.3 e at most, in perchlorates, where our DFT code's match a calculation with all the electrons."}, "notes": ["Sites are numbered by element in the order of the structure's list, and are given only where an element's atoms differ by 0.05 e or more.", "A Bader charge is not an oxidation state: in a salt it's usually smaller, and in an alloy it also counts how the atoms share the space.", "Our own script averages the atoms' charges, and gives any maximum of the density on a bond between two like atoms of a non-metal or metalloid to those atoms.", "The remaining notes are on the crystal's structure and ground state.", "The gap in r²SCAN+rVV10 is typically 20 to 30% too narrow, by our tests."], "structure": {"cell": {"a": 5.62, "b": 10.728, "c": 11.366, "alpha": 88.53, "beta": 88.45, "gamma": 79.38}, "sites": [["In", "1a", 0, 0, 0], ["In", "1b", 0, 0, 0.5], ["In", "2i", 0.4106, 0.3869, 0.2575], ["H", "2i", 0.1247, 0.616, 0.1668], ["H", "2i", 0.1532, 0.6202, 0.3085], ["H", "2i", 0.2357, 0.6074, 0.9283], ["H", "2i", 0.3021, 0.5869, 0.5524], ["H", "2i", 0.3413, 0.9387, 0.1613], ["H", "2i", 0.3475, 0.8123, 0.0928], ["H", "2i", 0.3707, 0.4659, 0.8984], ["H", "2i", 0.3699, 0.4473, 0.6072], ["H", "2i", 0.4046, 0.9518, 0.3674], ["H", "2i", 0.4292, 0.8188, 0.4373], ["S", "2i", 0.1252, 0.2922, 0.4948], ["S", "2i", 0.2141, 0.2693, 0.0096], ["S", "2i", 0.3051, 0.912, 0.747], ["O", "2i", 0.0243, 0.6669, 0.0323], ["O", "2i", 0.1153, 0.6698, 0.4487], ["O", "2i", 0.1133, 0.9953, 0.6804], ["O", "2i", 0.1356, 0.3748, 0.3883], ["O", "2i", 0.1587, 0.1593, 0.4551], ["O", "2i", 0.2199, 0.5795, 0.2348], ["O", "2i", 0.2221, 0.2931, 0.1378], ["O", "2i", 0.2114, 0.8872, 0.8672], ["O", "2i", 0.2465, 0.1297, 0.9933], ["O", "2i", 0.2377, 0.8873, 0.1236], ["O", "2i", 0.3408, 0.9065, 0.4344], ["O", "2i", 0.3198, 0.3037, 0.5759], ["O", "2i", 0.3463, 0.5558, 0.8721], ["O", "2i", 0.3647, 0.7877, 0.6873], ["O", "2i", 0.4131, 0.3136, 0.9444], ["O", "2i", 0.399, 0.5349, 0.6126], ["O", "2i", 0.4811, 0.0289, 0.2473]], "relaxed_in": "r²SCAN+rVV10", "starting_structure": "a calculated one from the Materials Project"}, "values": {"mean_charges_e": {"In": 2.15, "H": 0.66, "S": 4.1, "O": -1.37}, "charges_of_unlike_sites_e": {"O1": -1.42, "O2": -1.41, "O3": -1.4, "O4": -1.4, "O5": -1.4, "O6": -1.28, "O7": -1.4, "O8": -1.41, "O9": -1.4, "O10": -1.24, "O11": -1.27, "O12": -1.41, "O13": -1.28, "O14": -1.4, "O15": -1.41, "O16": -1.28, "O17": -1.41}, "mean_basin_volumes_Å3": {"In": 11.4, "H": 1.5, "S": 3.5, "O": 16.4}}, "ground_state": {"method": "r²SCAN+rVV10", "program": "our DFT code", "energy_above_hull_meV_per_atom": 0, "magnetic_order": "none"}, "notes_on_the_results": {"notes": ["The basins leave out 3% of the cell, where the density is under 0.001 electrons per bohr³."]}, "run_times": {"this_property": ["Our DFT code, r²SCAN+rVV10 single point with Bader charges (64 atoms, 64 k-points): 62 s on 16 vCPUs (AMD EPYC)."]}}